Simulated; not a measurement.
{"formula": "CdTe", "space_group": "P6_422", "property": "point defect", "of": {"defect": "Te vacancy"}, "method": {"name": "r²SCAN+rVV10 supercell at one k-point, searched from several starting structures in PBEsol, corrected for its size, and set against HSE06's band edges", "program": "VASP 6.6.1, with our DFT code for the band edges and the permittivity, and pydefect 0.10.1 for the correction", "known_error": "Seven anion vacancies' levels were 0.6 eV from measured ones on average; formation energies were 0.5 eV off for Schottky and Frenkel pairs, nearly all in halides, and a like calculation of neutral oxygen vacancies was 0.8 eV off."}, "notes": ["Charges from +2 to 0 were calculated, in a supercell of 54 atoms whose images lie 13.0 Å apart. There, at one mean-value k-point, away from Γ, VASP relaxed seven defect structures with PBEsol, and then, with r²SCAN+rVV10, the best at each charge that the defect held. A relaxation stops, often at its first step in the second functional, once it is predicted to gain under 4 meV more in the first or 8 meV in the second, and that gain is counted. One that runs out of steps may have up to 50 meV left. The size correction (after Kumagai and Oba) uses a static permittivity of 17.2 to 17.9 by axis.", "Only the nearest neighbours are listed, so longer bonds may be left out.", "The remaining notes are on the crystal's structure and ground state.", "A real form can lie above another if it is made at high pressure or temperature. DFT can also misrank two forms, as r²SCAN puts rutile above anatase, and hcp Co above bcc.", "Without spin–orbit coupling, a narrow gap in r²SCAN+rVV10 of a compound of Sb, Te, Hg or Tl can be too wide as well as too narrow."], "caution": "Some of these results are doubtful; see the notes after them.", "structure": {"cell": {"a": 4.526, "c": 10.426}, "sites": [["Cd", "3c", 0.5, 0, 0], ["Te", "3d", 0.5, 0, 0.5]], "relaxed_in": "r²SCAN+rVV10", "starting_structure": "a calculated one from the Materials Project"}, "values": {"host_band_gap_eV": 0.92, "stable_charges": [2, 0], "further_charges_may_be_stable": true, "transition_levels": [{"charges": "+2/0", "above_valence_band_eV": 0.89, "below_conduction_band_eV": 0.03}], "formation_energy_with_fermi_level_at_valence_band_top_eV": {"+2": -0.05, "0": 1.73}, "formation_energy_with_fermi_level_in_mid_gap_eV": 0.87, "growth_for_these_energies": {"favours_the_defect": "most", "chemical_potentials_from_elements_at_0_K_eV": {"Te": -0.89}, "in_equilibrium_with": ["elemental Cd"]}, "opposite_growth": {"chemical_potentials_from_elements_at_0_K_eV": {"Te": -0.03}, "in_equilibrium_with": ["solid CdTe₂ (structure by analogy)"], "adds_to_formation_energy_eV": 0.86}}, "ground_state": {"method": "r²SCAN+rVV10", "program": "our DFT code", "energy_above_hull_meV_per_atom": 72, "magnetic_order": "none"}, "notes_on_the_results": {"notes": ["Aligned by the mean electrostatic potential, HSE06's valence-band top lies 0.20 eV below r²SCAN+rVV10's, and its conduction-band bottom 0.10 eV above r²SCAN+rVV10's, whose gap is 0.62 eV with the supercell's settings. These values leave out spin–orbit coupling, which narrows the ground state's gap by 0.09 eV. Unless it is said below, a deep level stays put while those edges move, so its depth changes by that edge's shift.", "The level (+2/0) takes more than one electron at once, but there the charge +1 lies 0.01 eV higher by a hydrogen-like estimate, so near that a negative U isn't shown.", "At a charge of +2, one Cd atom nearby moves 1.2 Å away from the site, and then has 4 Te at 2.75 to 3.06 Å, while 3 other Cd atoms move 1.1 to 1.2 Å away from the site. At a charge of 0, one Cd atom nearby moves 1.2 Å away from the site, and then has 4 Te at 2.75 to 3.09 Å, while 3 other Cd atoms move 0.7 to 1.2 Å.", "No run was made at a negative charge, since the search stops where PBEsol shows no level of the defect's own for more electrons, so such a state isn't ruled out.", "With the Fermi level less than 0.03 eV above the valence-band top its energy is below zero, so it would form until it had pushed the Fermi level back.", "The remaining notes are on the crystal's structure and ground state.", "The crystal's relaxation began in space group P3_121 with 6 atoms in the primitive cell, and ended within 0.03 Å of the higher symmetry of space group P6_422.", "The crystal lies 72 meV per atom above another structure of this formula, a measured one (COD 9008840) in space group F-43m."]}, "run_times": {"this_property": ["Our DFT code, r²SCAN single point, 2 runs (6 atoms): 9 s (75 k-points) and 12 s (243 k-points) on 4 vCPUs (AMD EPYC).", "Our DFT code, r²SCAN single point with band energies, 2 runs (6 atoms, 144 k-points): 11 s (bands at 6 k-points) and 19 s (bands at 70 k-points) on 4 vCPUs (AMD EPYC).", "Our DFT code, HSE06 single point with band energies (6 atoms, 72 k-points, bands at 1 k-point): 45 s on 16 vCPUs (AMD EPYC).", "Our DFT code, r²SCAN single point with band energies (6 atoms, 144 k-points, bands at 4 k-points): 11 s on 4 vCPUs (AMD EPYC).", "Our DFT code, r²SCAN DFPT Γ-point phonons, permittivity and Born charges with their ground state (6 atoms, 144 k-points, further k-points of its own for the field's response): 56 s on 16 vCPUs (AMD EPYC).", "pydefect, finite-size charge corrections, 6 runs: 2 to 3 s each on 4 vCPUs, summing to 14 s.", "Its runs, timed or not, include those on the perfect crystal, and any on an element, but not those behind its hull of competing phases."]}}